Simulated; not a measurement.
{"formula": "KSrBr3", "space_group": "R-3", "property": "effective masses", "method": {"name": "r²SCAN+rVV10 without spin–orbit coupling or phonons, as the bare bands' conductivity masses, averaged over each edge's carriers at 300 K", "program": "The DFT code and BoltzTraP2 26.3.1", "known_error": "We have no test on bands as narrow as its holes', whose masses depend strongly on the functional, and whose real carriers often hop as small polarons, while in our tests the electrons' masses of 12 semiconductors were 8% off HSE06's."}, "notes": ["A carrier's mass is the harmonic mean over directions.", "The distance to the next band is the least at one k-point, among the states within 0.1 eV of the edge.", "A density-of-states mass gives the effective density of states at 300 K, and can lie under the conductivity mass where a band isn't parabolic.", "The remaining notes are on the crystal's structure and ground state.", "The gap of a halide in r²SCAN+rVV10 is typically 25 to 35% too narrow, by our tests."], "caution": "The crystal's structure or ground state is in some doubt; see the notes after the results.", "values": {"electron_mass_mₑ": 0.39, "electron_masses_by_direction_mₑ": {"in the ab plane": 0.39, "along c": 0.41}, "electron_density_of_states_mass_mₑ": 0.39, "effective_density_of_conduction_states_at_300_K_per_cm3": 6.1e+18, "conduction_bottom_at": "Γ", "distance_to_the_next_conduction_band_eV": 1.3, "hole_mass_mₑ": 6.2, "hole_masses_by_direction_mₑ": {"in the ab plane": 9.5, "along c": 3.7}, "hole_density_of_states_mass_mₑ": 4.7, "effective_density_of_valence_states_at_300_K_per_cm3": 2.6e+20, "valence_top_at": "Γ", "distance_to_the_next_valence_band_eV": 0.0}, "structure": {"cell": {"a": 7.912, "c": 21.124}, "sites": [["K", "6c", 0, 0, 0.1412], ["Sr", "6c", 0, 0, 0.3447], ["Br", "18f", 0.0219, 0.3834, 0.9186]], "relaxed_in": "r²SCAN+rVV10", "starting_structure": "a calculated one, made by putting other elements into a structure from the Materials Project or the Crystallography Open Database and relaxing it with the learned potential PET-OMat"}, "ground_state": {"method": "r²SCAN+rVV10", "program": "dft", "energy_above_hull_meV_per_atom": 47, "magnetic_order": "none"}, "notes_on_the_results": {"notes": ["The remaining notes are on the crystal's structure and ground state.", "Another structure of this formula, one built by analogy with a form of KCaBr₃, in space group Cmcm, lies 24 meV per atom below the crystal."]}, "run_times": {"this_property": ["r²SCAN+rVV10 single point with band energies (10 atoms, 3×3×3 k-mesh, bands at 30 k-points): 15 s on 4 vCPUs (Intel Xeon).", "r²SCAN+rVV10 single point with band energies, 4 runs (10 atoms, 3×3×3 k-mesh): from 5 s (bands at 125 k-points) to 11 s (bands at 320 k-points) on 16 vCPUs (AMD EPYC), summing to 29 s.", "BoltzTraP2, band interpolation and Boltzmann transport (10 atoms, 9 bands, 196 irreducible k-points): 8 s on 4 vCPUs (Intel Xeon).", "Together these used 9.3 vCPU-minutes."]}}